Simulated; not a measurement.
{"subject": "In₂O₃ with I on 1.04% of the O sites (4.8×10²⁰ cm⁻³)", "series": ["Dopants on 1.04% of the O sites of In₂O₃ (4.8×10²⁰ cm⁻³)", "I on O in In₂O₃"], "host": {"name": "In₂O₃", "space_group": "Ia-3", "conventional_vectors_ang": {"a": [0.0, 0.0, -10.157], "b": [0.0, 10.157, 0.0], "c": [10.157, 0.0, 0.0]}, "about": "Its lattice was relaxed beforehand in our DFT code, with r²SCAN.", "conduction_edge_at": "Γ", "valence_edge_at": "0.19 of the way from Γ to H"}, "cell": {"about": "One neutral dopant in a periodic cell with the undoped lattice, so the dopants form an ordered array, all of them substitutional, with no pairs, clusters or compensating defects. It doesn't show whether so much can be dissolved, or how much of it would be active in a real sample. In particular, one neutral dopant can't form a negative DX centre by taking another's electron.", "formula": "In64O95I", "nearest_dopants_apart_ang": 14.4, "vectors_ang": [[0.0, 10.157, 10.157], [10.157, 0.0, 10.157], [10.157, 10.157, 0.0]]}, "structure": {"method": "r²SCAN in VASP 6.6.1 (our patched build), on a k-mesh of 3×3×3, through Γ, with our own optimiser. PBEsol first relaxed 6 starts with no symmetry in a cell of 80 atoms: the dopant on its site, with its neighbours moved out or in, with a bond broken in either of two ways, and shaken. r²SCAN then relaxed the lowest few there, each with the symmetry that it nearly had, and the best once more with no symmetry and a bond stretched. The lowest, and up to three others that might be lower at this concentration, were then relaxed in this cell. A form with less symmetry is taken only if it's lower by about 0.03 eV. In r²SCAN, a dopant whose valence differs from the replaced atom's began with a moment, and unless one is given lost it, or was lower without it. A hybrid's own relaxation, which wasn't run, might trap a carrier that this leaves free.", "site": "O site, beside 4 In", "point_group": "1", "keeps_the_site's_symmetry": true, "dopant's_move_ang": 0.47, "bonds_ang": ["In 2.565", "In 2.682", "In 2.698", "In 2.805"], "the_replaced_atom's_bonds_ang": ["In 2.135", "In 2.183", "In 2.205", "In 2.228"], "atoms_near_the_dopant_ang": ["I 0.000 0.000 0.000", "In -0.896 0.920 2.220", "In -0.723 -2.111 -1.488", "O -1.806 1.970 0.289", "In 2.163 0.539 -1.521", "In 1.556 -1.876 1.387", "O 0.680 -0.873 -2.703", "O 0.757 1.946 -2.250", "O 0.684 -0.456 2.992", "O 3.004 -0.837 0.164", "O -2.149 -0.550 -2.230", "O 0.709 -3.148 -0.253", "O -2.120 -0.829 2.551", "O -2.059 -2.789 0.170", "In -0.738 3.270 -1.166", "In -0.718 0.699 -3.428", "O 0.599 2.396 2.582", "O 2.980 1.959 -0.238", "In -3.246 1.053 -1.164", "O -2.036 2.251 -2.571", "O 0.259 -3.221 2.532", "In 2.146 3.275 1.358"]}, "lattice_strain": {"method": "r²SCAN in VASP 6.6.1 (our patched build): the doped cell's stress, less the undoped cell's and corrected for the plane waves' cutoff and the forces left on its atoms, over the host's stiffness. This is the strain that would free the cell, to first order, averaged over the dopant's orientations. It includes the free carriers' own effect. The bands below are at the undoped lattice, and the gap's further change is the undoped host's under this strain, in r²SCAN.", "known_error": "Against measured lattices, for 17 dopants in Si, Ge, diamond, GaAs, GaSb and two oxides, the median error in the strain over the dopants' density was 0.25 Å³, or 9%, with every sign right, which passed our check. In those oxides, Nb's in SrTiO₃ was 1% too large, and Sn's in In₂O₃ 37% too small. It has no layered host.", "mean_linear_strain_percent": 0.457, "linear_strain_over_the_dopants'_density_ang3": 9.57, "gap's_further_change_eV": -0.078}, "bands": {"method": "Each method is a self-consistent run in VASP 6.6.1 (our patched build) on the structure above, with a Gaussian smearing of 0.08 eV and no spin–orbit coupling. Our own script unfolds its orbitals by projecting them on the host's Bloch states. A doped cell's band edge is where most of the weight of the host's edge state has gone, so the dopant's own states may lie in the gap beyond it. Where the dopant splits degenerate states, an edge or valley is the mean of those that fold onto one k-point of the cell. Changes are from the same cell with no dopant, and an edge's own shift is against the mean potential at the cores of the host's atoms beyond the dopant's neighbours. A share on an atom is that of the weight within all the atoms' spheres. Carriers count as free where over half of their orbital (or 35%, if that gives a whole number of them) lies on the host's few states nearest the edge, or nearly all on its nearest dozen, and the edge itself holds some. Two filled orbitals that share one such state evenly count as one. The plane waves reach 430 eV, with the PAW files I_GW, In_d_GW and O_GW. The undoped host's Fermi surface for that many carriers comes from fine k-meshes of its primitive cell, in the same method, at 0 K, and gives the rigid bands' values. The unfolded band's shift and slope at one pair of k-points then give the values with the dopant, and those with the same carriers in a uniform background in its place. Those points lie away from the array's Bragg planes, on HSE06's surface for the nearest of 0.5, 1, 2 or 3 carriers in the cell. An ordered array also slows an orbital just by mixing in the host's states that it folds nearby, as a random alloy wouldn't. So the slope is divided by that which the same mixture of up to 14 of the nearest would have in the rigid bands. The Fermi level and the edges keep the array's repulsion between those states, except among nearly level ones, whose mean is taken. The optical mass is ne²/ε₀ωp², with ωp unscreened, so a measured plasma edge lies lower by about √ε∞. It has no enhancement by phonons. None of these functionals has the carriers' dynamical screening, which narrows a real doped crystal's gap, and only the hybrid has part of their exchange. The absorption edge is the lowest vertical transition that the carriers don't block, whether or not it's allowed, with no excitons or band tails. The band that holds no carriers is taken to shift as its edge does. The array folds host states near the conduction edge onto each other, and the dopant's self-consistent potential mixes them. The scattering potential is the root-mean-square matrix element between those that first become nearly level, about 0.99 eV from the edge and 0.54 Å⁻¹ apart, times the cell's volume. Where a second band is nearly level at the same wavevector, the mean includes the element with it too, which may be zero by symmetry. In the Born approximation the rate of scattering between them goes as its square. It isn't a mobility, and says nothing of scattering between other states. It's left out where the dopant mixes them strongly with further levels. Levels are from the doped cell's valence edge, and their ranges are over the k-points that were run. The dopant's own are the states with over a quarter of their weight on it, within the energies that were looked at.", "known_error": "The masses missed our check against measured plasma energies: for 10 pairs of host and dopant, HSE06's median error was 32%, and the meta-GGAs' 19 to 34%. In HSE06, Mo in In₂O₃ got no mass, and counts as a miss. P in Ge was within 1%, Sn in In₂O₃ about 10% too light, C in GaAs 45% too heavy, and Nb in SrTiO₃ 65% too light. Two labs' masses for Al in ZnO themselves differ by a factor of 1.8. The rise of the absorption edge, or of the Fermi level over the valence edge, missed our check: for 10 donors in oxides and GaN, HSE06's was always above the measured one, by a median of 0.24 eV, or 82%, and the meta-GGAs' by 0.23 to 0.29 eV. It had the right order in 39 of the 41 pairs of one lab's samples that differ by over 0.05 eV. The gap's narrowing by carriers missed our check: for Si in β-Ga₂O₃ and Zn in GaAs, HSE06 gave only about 12% of that inferred from measurements, and the meta-GGAs about 5%. In our tests on F in ZnO and Al in Si, a cutoff of 620 eV with finer grids moved the meta-GGAs' change of gap, Fermi level and mass by at most 1%. For Al in 54 atoms of Si, a finer k-mesh moved HSE06's by 3%, 1% and under 1%. The array's shape matters. For 147 dopants in two shapes of cell, scaled to one concentration, r²SCAN's change of gap differed by a median of 0.012 eV (28% of it), and for one in ten by over 0.04 eV, or more than its own size. Between two shapes of cell, for 120 donors and acceptors in r²SCAN, the dopant's effect on the Fermi level differed by a median of 0.006 eV (2% of its depth), and for one in ten by over 0.04 eV (9%). Its effect on the mass differed by under 4% of the mass for nine in ten. ", "r²SCAN, a meta-GGA": {"k_mesh": "3×3×3, through Γ", "spin": "It was run without spin.", "outcome": "Each dopant gives 1 free electron to the host's conduction band, or 4.8×10²⁰ cm⁻³.", "undoped_gap_eV": 1.647, "gap_change_eV": 0.026, "conduction_edge": {"shift_eV": 0.008, "weight_kept_percent": 98, "on_the_dopant_percent": 0.7}, "valence_edge": {"shift_eV": -0.018, "weight_kept_percent": 94, "on_the_dopant_percent": 1.9, "split_between": [{"shift_eV": -0.029, "weight_percent": 88}, {"shift_eV": 0.064, "weight_percent": 8}]}, "free_electrons": {"with_the_dopant": {"fermi_level_above_the_conduction_edge_eV": 0.841, "fermi_level_above_the_valence_edge_eV": 2.514, "absorption_edge's_rise_eV": 0.872, "optical_mass_in_electron_masses": 0.33, "unscreened_plasma_energy_eV": 1.41}, "undoped_in_a_uniform_background": {"gap_change_eV": -0.009, "fermi_level_above_the_conduction_edge_eV": 0.846, "absorption_edge's_rise_eV": 0.842, "optical_mass_in_electron_masses": 0.328, "unscreened_plasma_energy_eV": 1.42}, "undoped_with_rigid_bands": {"fermi_level_above_the_conduction_edge_eV": 0.845, "absorption_edge's_rise_eV": 0.849, "optical_mass_in_electron_masses": 0.329, "unscreened_plasma_energy_eV": 1.42, "states_at_the_fermi_level_per_eV_cm3": 1.1e+21}, "rigid_bands'_change_with_spin_orbit_coupling": {"fermi_level's_depth_eV": -0.001, "optical_mass_percent": 0}}, "band_at_the_fermi_surface": {"slope_over_the_undoped_band's": 1.0, "with_only_the_seven_nearest_put_down_to_the_array": 1.0, "with_the_array's_own_slowing": 0.99, "weight_kept_percent": 97, "on_the_dopant_percent": 0.8, "mostly_in_its_shell": "p", "on_the_replaced_atom_when_undoped_percent": 0.4}, "scattering_potential_for_electrons_eV_ang3": 23.0, "impurity_bands_in_the_gap": [{"mean_eV": 0.07, "range_eV": [0.05, 0.09], "filled_percent": 100, "on_the_dopant_percent": 16, "on_its_neighbours_percent": 3, "can_hold_electrons": 2}, {"mean_eV": 0.47, "range_eV": [0.46, 0.48], "filled_percent": 100, "on_the_dopant_percent": 22, "on_its_neighbours_percent": 4, "can_hold_electrons": 2}], "energies_looked_at_eV": [-1.2, 5.2]}, "TASK, a meta-GGA made for band gaps": {"k_mesh": "3×3×3, through Γ", "spin": "It was run without spin.", "outcome": "Each dopant gives 1 free electron to the host's conduction band, or 4.8×10²⁰ cm⁻³.", "undoped_gap_eV": 2.666, "gap_change_eV": -0.005, "conduction_edge": {"shift_eV": -0.023, "weight_kept_percent": 98, "on_the_dopant_percent": 0.7}, "valence_edge": {"shift_eV": -0.018, "weight_kept_percent": 94, "on_the_dopant_percent": 1.9, "split_between": [{"shift_eV": -0.029, "weight_percent": 88}, {"shift_eV": 0.07, "weight_percent": 7}]}, "free_electrons": {"with_the_dopant": {"fermi_level_above_the_conduction_edge_eV": 0.758, "fermi_level_above_the_valence_edge_eV": 3.419, "absorption_edge's_rise_eV": 0.759, "optical_mass_in_electron_masses": 0.346, "unscreened_plasma_energy_eV": 1.38}, "undoped_in_a_uniform_background": {"gap_change_eV": -0.025, "fermi_level_above_the_conduction_edge_eV": 0.761, "absorption_edge's_rise_eV": 0.742, "optical_mass_in_electron_masses": 0.344, "unscreened_plasma_energy_eV": 1.38}, "undoped_with_rigid_bands": {"fermi_level_above_the_conduction_edge_eV": 0.758, "absorption_edge's_rise_eV": 0.764, "optical_mass_in_electron_masses": 0.345, "unscreened_plasma_energy_eV": 1.38, "states_at_the_fermi_level_per_eV_cm3": 1.1e+21}}, "band_at_the_fermi_surface": {"slope_over_the_undoped_band's": 1.0, "with_only_the_seven_nearest_put_down_to_the_array": 1.0, "with_the_array's_own_slowing": 1.0, "weight_kept_percent": 97, "on_the_dopant_percent": 0.8, "mostly_in_its_shell": "s", "on_the_replaced_atom_when_undoped_percent": 0.4}, "scattering_potential_for_electrons_eV_ang3": 39.0, "impurity_bands_in_the_gap": [{"mean_eV": 0.07, "range_eV": [0.06, 0.09], "filled_percent": 100, "on_the_dopant_percent": 16, "on_its_neighbours_percent": 3, "can_hold_electrons": 2}, {"mean_eV": 0.53, "range_eV": [0.52, 0.54], "filled_percent": 100, "on_the_dopant_percent": 22, "on_its_neighbours_percent": 3, "can_hold_electrons": 2}], "energies_looked_at_eV": [-1.2, 6.2]}, "LAK, a meta-GGA made for gaps and bonding": {"k_mesh": "3×3×3, through Γ", "spin": "It was run without spin.", "outcome": "Each dopant gives 1 free electron to the host's conduction band, or 4.8×10²⁰ cm⁻³.", "undoped_gap_eV": 1.917, "gap_change_eV": 0.035, "conduction_edge": {"shift_eV": 0.018, "weight_kept_percent": 98, "on_the_dopant_percent": 0.7}, "valence_edge": {"shift_eV": -0.017, "weight_kept_percent": 94, "on_the_dopant_percent": 1.9, "split_between": [{"shift_eV": -0.029, "weight_percent": 88}, {"shift_eV": 0.068, "weight_percent": 7}]}, "free_electrons": {"with_the_dopant": {"fermi_level_above_the_conduction_edge_eV": 0.809, "fermi_level_above_the_valence_edge_eV": 2.76, "absorption_edge's_rise_eV": 0.847, "optical_mass_in_electron_masses": 0.336, "unscreened_plasma_energy_eV": 1.4}, "undoped_in_a_uniform_background": {"gap_change_eV": -0.002, "fermi_level_above_the_conduction_edge_eV": 0.814, "absorption_edge's_rise_eV": 0.815, "optical_mass_in_electron_masses": 0.334, "unscreened_plasma_energy_eV": 1.4}, "undoped_with_rigid_bands": {"fermi_level_above_the_conduction_edge_eV": 0.813, "absorption_edge's_rise_eV": 0.817, "optical_mass_in_electron_masses": 0.334, "unscreened_plasma_energy_eV": 1.4, "states_at_the_fermi_level_per_eV_cm3": 1.1e+21}}, "band_at_the_fermi_surface": {"slope_over_the_undoped_band's": 0.99, "with_only_the_seven_nearest_put_down_to_the_array": 0.99, "with_the_array's_own_slowing": 0.99, "weight_kept_percent": 97, "on_the_dopant_percent": 0.8, "mostly_in_its_shell": "s", "on_the_replaced_atom_when_undoped_percent": 0.4}, "scattering_potential_for_electrons_eV_ang3": 20.0, "impurity_bands_in_the_gap": [{"mean_eV": 0.07, "range_eV": [0.06, 0.09], "filled_percent": 100, "on_the_dopant_percent": 16, "on_its_neighbours_percent": 3, "can_hold_electrons": 2}, {"mean_eV": 0.48, "range_eV": [0.47, 0.49], "filled_percent": 100, "on_the_dopant_percent": 22, "on_its_neighbours_percent": 4, "can_hold_electrons": 2}], "energies_looked_at_eV": [-1.2, 5.5]}, "no_result": {"HSE06": "It wasn't run in this cell."}, "agreement": "The methods agree on the number of free carriers. At the undoped lattice the gap widens in r²SCAN and LAK, and changes by no more than 0.01 eV in TASK. Against the rigid bands', the optical mass changes by no more than 8% in r²SCAN, TASK and LAK."}, "run_times": ["PBEsol relaxation of a doped cell in VASP, 6 runs (80 atoms): 421 to 846 s each on 8 vCPUs (AMD EPYC).", "r²SCAN relaxation of a doped cell in VASP, 4 runs (80 to 160 atoms): 3,862 to 20,577 s each on 32 vCPUs (AMD EPYC, Intel Xeon).", "r²SCAN bands of the doped cell in VASP (160 atoms): 15,086 s on 32 vCPUs (AMD EPYC).", "r²SCAN bands of the undoped cell in VASP (160 atoms): 5,321 s on 32 vCPUs (Intel Xeon).", "r²SCAN bands of the undoped cell with carriers in a uniform background in VASP (160 atoms): 2,669 s on 32 vCPUs (Intel Xeon).", "TASK bands of the doped cell in VASP (160 atoms): 15,142 s on 32 vCPUs (AMD EPYC).", "TASK bands of the undoped cell in VASP (160 atoms): 5,901 s on 32 vCPUs (AMD EPYC).", "TASK bands of the undoped cell with carriers in a uniform background in VASP (160 atoms): 4,263 s on 32 vCPUs (Intel Xeon).", "LAK bands of the doped cell in VASP (160 atoms): 13,139 s on 32 vCPUs (Intel Xeon).", "LAK bands of the undoped cell in VASP (160 atoms): 6,269 s on 32 vCPUs (AMD EPYC).", "LAK bands of the undoped cell with carriers in a uniform background in VASP (160 atoms): 4,341 s on 32 vCPUs (AMD EPYC).", "r²SCAN stress of the doped cell in VASP (160 atoms): 22,411 s on 32 vCPUs (AMD EPYC).", "r²SCAN stress of the undoped cell in VASP (160 atoms): 5,708 s on 32 vCPUs (Intel Xeon)."]}